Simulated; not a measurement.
{"film": "amorphous In–Ga–Zn oxide (In:Ga:Zn = 1:1:4)", "defect": "an oxygen vacancy", "method": "Plane-wave PAW DFT in our DFT code, at the one k-point (¼, ¼, ¼) and at the film's own fixed lattice. r²SCAN found the structures, with the middle of a smooth cutoff at 330 eV in the searches and then at 540 eV. HSE06, DD-PBE0 and HISS are single points at those structures, at 510 eV. DD-PBE0 has 1/ε∞ = 0.272 of exact exchange, by the film's calculated ε∞, and HISS is a double range-separated hybrid. An even number of electrons was relaxed without spin, and then tested for a lower magnetic state in r²SCAN, but in the hybrids only at saddles with a narrow gap. \"HSE06, relaxed\" is no single point, but has each structure converged again in HSE06. At each charge DFT relaxed starting structures about the site, and for a full shell that stayed there a learned potential proposed more. The lowest form at the site was taken, which needn't be the lowest in the cell. Where hops were searched, it then settled, step by step, into any lower minimum that it reaches with its electrons kept, either over less than 0.2 eV or, if that minimum is no hop away, by a way no higher than its lowest hop. Values are for the settled form unless they say otherwise. A vacancy lies at that O site of the perfect film which is left over when all O are matched to those by the least movement, so it can move while trapped electrons stay on some of the same metals. An ionised one often settles at another site, and its main level then includes that move. Annealing, which wasn't done, would let an ionised one find lower sites and the glass close up further about it, and so raise its levels. A formation energy has the Fermi level at the conduction edge, counts O from ½O₂ and H from ½H₂ at rest, and has Kumagai and Oba's correction for a charge's images. A level (q/q′) is the Fermi level at which those charges tie. Levels are counted from the same method's conduction edge in the perfect cell, with its atoms at rest, so a negative one is in the gap and a positive one in the band. A hop moves an O or H by over 1.5 Å to another site, or changes what an H is bonded to. It keeps any trapped electrons at every minimum and saddle on its way, and in r²SCAN has a barrier back of at least 0.15 eV. Its barrier is r²SCAN's highest saddle over the start, with no zero-point energy or correction for images. Where it has several, those within 0.1 eV of that one were tested too, and some lower ones, as where its prefactor is large. Its rate adds the waiting time over any of them that lengthens the wait by a quarter or more in some method. An untested one may still be the slowest. A rate is along that one way, and counts no time in any minimum but the start. A hop's end may fall further. A single hop may be undone, so these aren't the activation energies of diffusion. Rates are from harmonic transition-state theory with quantum modes and no thermal expansion, times Skodje and Truhlar's tunnelling factor for a parabolic barrier. A prefactor is one saddle's rate divided by exp(−barrier/kT), so it includes the zero-point energy, which the barrier leaves out. Every method's rate has r²SCAN's prefactor, in which any other mode within 15 cm⁻¹ of zero counts as 15. A site that has no such form, as one that traps nothing, has no value. A hop is a site's lowest of its sort in r²SCAN, even where the defect would sooner ionise. A site has no value where none of that sort was converged, and may have none where its search suggests a lower one, so those that have one needn't be typical. Nor has it one in a method in which the hop is shallow, with a filled level at its start or a counted saddle over the conduction edge or within 0.3 eV of it. Two sites of a cell that give the same values, as where they lead to one form, count once. Each quantity is over the sites that have it in all the methods shown, and a method that lacks over a fifth of its sites isn't shown. Sites are grouped by the metals about the vacant site, the hydroxyl's O or the hydride, and for a level about the O that was taken out.", "film's_making": "The film is modelled by 6 cubic, periodic and stoichiometric cells of 156 atoms, with no surface and no hydrogen of their own. A learned potential cooled each from a melt, at 10 K/ps from 1,900 to 700 K, at no pressure. 2 more of this film's cells were dropped for beginning to crystallise. r²SCAN relaxed the cells to zero pressure, though a cube keeps a shear stress of about 1 GPa, and aged them: it put a vacancy (neutral, and +2) or a proton at each O, or a hydride beside each metal atom, relaxed, undid that and relaxed again, and kept any form that was over 0.04 eV lower with no O–O or metal–metal bond. A wider search can still find lower ones. A sputtered or ALD film isn't made so, and its structure may differ.", "known_errors": {"levels": "At 34 sites r²SCAN's search was repeated with twice the effort and another seed. Of their 60 forms, 49 kept their energy within 0.05 eV. Seven came out lower, by up to 0.4 eV (about 30% of r²SCAN's gap), and four higher, by up to 0.75. Forms in five compositions were relaxed again in cells eight times as large, in r²SCAN at the lower cutoff and with no new search. Some bare vacancies then gave their electrons to the band, and fell by 0.4 to 1.5 eV (30% of r²SCAN's gap or more), so the small cell can hold forms that a film wouldn't. They were all three neutral ones whose filled level lay within 0.3 eV of the conduction edge, three of 13 from there to 0.7, and seven of nine at +1 within 0.6, but none of 13 deeper forms. With electrons kept at the defect, 39 levels moved by 0.05 eV (root mean square; 4% of that gap), and 81 formation energies by 0.06, but 20 others, in which more than five atoms move over 0.5 Å, by 0.18 (15%). At the same structures, 16 r²SCAN levels differed in VASP by 0.04 eV, and 40 formation energies by 0.07 (root mean squares; 3 and 5% of the gap). From each method's conduction edge, 29 levels lay on average 0.57 eV higher in r²SCAN than in the RPA with G₀W₀'s edge, and 0.40 higher in HSE06 (19 and 14% of G₀W₀'s gap). DD-PBE0's and HISS's differed from the RPA's by 2 and 5% of it (root mean squares), though their gaps are 17% wider. Where the ionised vacancy barely stays at its site, how far it settles depends on the search. ", "hops": "At 34 sites r²SCAN's search was repeated with twice the effort and another seed. Of their 50 lowest barriers, 37 stayed within 0.05 eV. The rest moved by a median of 24%, and three several-fold, mostly as the defect began in another form. At the full cutoff and with opposite finite differences, 12 hops' r²SCAN prefactors moved by 0.08 of a decade (root mean square; 20%), but the harmonic approximation itself wasn't tested. Converged again in cells eight times as large, in r²SCAN at the lower cutoff, 61 barriers moved by 0.10 eV (root mean square; 12% of their mean), and most where the defect rearranges the film widely. Nine more had saddles whose filled level lay over r²SCAN's conduction edge or within 0.3 eV of it, and at least four of those ionised. Even with their electrons kept at the defect, the nine fell by 25% on average (17% in HSE06 at those structures), and two by over 75%. At the same structures, 31 r²SCAN barriers differed in VASP by 0.05 eV (root mean square; 6%). Against the RPA at the same structures, 36 barriers of defects with H were on average 12% lower in r²SCAN, and 7 to 8% in HSE06 and DD-PBE0, while HISS's scattered by 12%. For 24 of bare vacancies, the root mean square difference was 5% in HSE06 and DD-PBE0, 10% in r²SCAN and 14% in HISS. "}, "lab_check": {"levels": "We found no measured thermodynamic level or formation energy of this defect in an amorphous film, so those and their trends with composition are unchecked. In crystalline ZnO, each method makes the vacancy deep, with no stable +1 charge, as is observed. Its filled level's depth there was 32% (1.0 eV) less than its absorption peak's energy in HSE06, which misses our bar of 0.8 eV, and 9 to 11% less in DD-PBE0 and HISS. With no bar set, 53 neutral vacancies' filled levels in amorphous InGaZnO₄ were compared with the mean optical depths of states in two sorts of transistor, which were put down to vacancies only by comparison with DFT. On average HSE06's were 17 and 31% too shallow, DD-PBE0's 36 and 13% too deep, and HISS's within 15%. HSE06's gap of amorphous InGaZnO₄ is 21% under measured ones, and DD-PBE0's and HISS's are 8 to 9% over.", "hops": "We found no measured barrier or rate that is known to be this defect's, so these values are unchecked. Models of films' anneals and transistors' drift that were built on like calculations have missed their tests against measurements."}, "density_g/cm³": 5.7, "sites": "24 in 6 cells, each chosen at random, apart from its cell's others", "of_which_are_in_a_lower_form_of_their_cell,_to_which_the_defect_led,_and_needn't_be_typical": 3, "mean_gap_eV": {"r²SCAN": 1.21, "HSE06": 2.38, "DD-PBE0": 3.29, "HISS": 3.27, "HSE06, relaxed": 2.43}, "sites_that_trap_no_further_electrons_in_r²SCAN,_which_alone_searched_them": 0, "other_sites_by_their_stable_charge_at_the_conduction_edge,_before_any_hop": {"r²SCAN": {"+2": 18, "0": 6}, "HSE06": {"+2": 12, "0": 12}, "DD-PBE0": {"0": 19, "+2": 5}, "HISS": {"0": 17, "+2": 7}, "HSE06, relaxed": {"+2": 12, "0": 12}}, "sites_whose_lowest_way_out_found_in_r²SCAN_is_to_ionise,_by_charge": {"0": 24}, "the level (+2/0) from the conduction edge, in eV": {"sites": 24, "mean": {"r²SCAN": 0.25, "HSE06": 0.03, "DD-PBE0": -0.34, "HISS": -0.25, "HSE06, relaxed": 0.01}, "standard_deviation": {"r²SCAN": 0.34, "HSE06": 0.36, "DD-PBE0": 0.37, "HISS": 0.4, "HSE06, relaxed": 0.36}, "least": {"r²SCAN": -0.57, "HSE06": -0.81, "DD-PBE0": -1.19, "HISS": -1.11, "HSE06, relaxed": -0.84}, "most": {"r²SCAN": 0.88, "HSE06": 0.68, "DD-PBE0": 0.31, "HISS": 0.41, "HSE06, relaxed": 0.66}, "HSE06's_mean_by_the_metals": {"GaZn2": "0.15 at 3 sites", "InGaZn": "0.06 at 4 sites", "InZn3": "-0.33 at 3 sites", "Zn4": "0.07 at 5 sites"}, "note": "At 2 of those 24 sites it rests on a form that is shallow in r²SCAN, with a filled level over the conduction edge or within 0.3 eV of it, and half or more of such forms ionised in a larger cell."}, "the level (+2/0) from the conduction edge once each charge has made the most downhill of its lowest few hops, if any, in eV": {"sites": 23, "mean": {"r²SCAN": 0.39, "HSE06": 0.18, "DD-PBE0": -0.19, "HISS": -0.09, "HSE06, relaxed": 0.16}, "standard_deviation": {"r²SCAN": 0.28, "HSE06": 0.3, "DD-PBE0": 0.3, "HISS": 0.34, "HSE06, relaxed": 0.3}, "least": {"r²SCAN": -0.1, "HSE06": -0.36, "DD-PBE0": -0.75, "HISS": -0.75, "HSE06, relaxed": -0.39}, "most": {"r²SCAN": 0.88, "HSE06": 0.71, "DD-PBE0": 0.34, "HISS": 0.46, "HSE06, relaxed": 0.67}, "HSE06's_mean_by_the_metals": {"InGaZn": "0.13 at 4 sites", "InZn3": "0.00 at 3 sites", "Zn4": "0.31 at 5 sites"}, "note": "At 2 of those 23 sites it rests on a form that is shallow in r²SCAN, with a filled level over the conduction edge or within 0.3 eV of it, and half or more of such forms ionised in a larger cell."}, "the level (+2/0) from the conduction edge with both charges at the chosen site, before any settling elsewhere, in eV": {"sites": 24, "mean": {"r²SCAN": 0.05, "HSE06": -0.18, "DD-PBE0": -0.56, "HISS": -0.48, "HSE06, relaxed": -0.21}, "standard_deviation": {"r²SCAN": 0.22, "HSE06": 0.24, "DD-PBE0": 0.24, "HISS": 0.26, "HSE06, relaxed": 0.24}, "least": {"r²SCAN": -0.57, "HSE06": -0.81, "DD-PBE0": -1.19, "HISS": -1.11, "HSE06, relaxed": -0.84}, "most": {"r²SCAN": 0.39, "HSE06": 0.24, "DD-PBE0": -0.12, "HISS": 0.07, "HSE06, relaxed": 0.21}, "HSE06's_mean_by_the_metals": {"GaZn2": "-0.25 at 3 sites", "InGaZn": "0.03 at 4 sites", "InZn3": "-0.33 at 3 sites", "Zn4": "-0.25 at 5 sites"}, "note": "At 2 of those 24 sites it rests on a form that is shallow in r²SCAN, with a filled level over the conduction edge or within 0.3 eV of it, and half or more of such forms ionised in a larger cell."}, "the formation energy at charge +2, in eV": {"sites": 24, "mean": {"r²SCAN": 3.17, "HSE06": 3.46, "DD-PBE0": 4.27, "HISS": 4.5, "HSE06, relaxed": 3.5}, "standard_deviation": {"r²SCAN": 0.64, "HSE06": 0.68, "DD-PBE0": 0.69, "HISS": 0.75, "HSE06, relaxed": 0.68}, "least": {"r²SCAN": 2.01, "HSE06": 2.29, "DD-PBE0": 3.09, "HISS": 3.07, "HSE06, relaxed": 2.31}, "most": {"r²SCAN": 4.99, "HSE06": 5.39, "DD-PBE0": 6.22, "HISS": 6.51, "HSE06, relaxed": 5.42}, "HSE06's_mean_by_the_metals": {"GaZn3": "2.95 at 4 sites", "InGaZn": "3.44 at 3 sites", "InGaZn2": "3.18 at 4 sites", "InZn3": "3.69 at 6 sites"}}, "the formation energy at charge 0, in eV": {"sites": 24, "mean": {"r²SCAN": 3.67, "HSE06": 3.52, "DD-PBE0": 3.59, "HISS": 4.0, "HSE06, relaxed": 3.51}, "standard_deviation": {"r²SCAN": 0.32, "HSE06": 0.35, "DD-PBE0": 0.36, "HISS": 0.4, "HSE06, relaxed": 0.35}, "least": {"r²SCAN": 3.09, "HSE06": 2.86, "DD-PBE0": 2.89, "HISS": 3.13, "HSE06, relaxed": 2.86}, "most": {"r²SCAN": 4.15, "HSE06": 4.1, "DD-PBE0": 4.18, "HISS": 4.76, "HSE06, relaxed": 4.09}, "HSE06's_mean_by_the_metals": {"GaZn2": "3.77 at 3 sites", "InGaZn": "3.50 at 4 sites", "InZn3": "3.35 at 3 sites", "Zn4": "3.67 at 5 sites"}, "note": "At 2 of those 24 sites it rests on a form that is shallow in r²SCAN, with a filled level over the conduction edge or within 0.3 eV of it, and half or more of such forms ionised in a larger cell."}, "the trapped electrons' Kohn–Sham level, where it's the highest filled one, at charge 0, from the conduction edge, in eV": {"sites": 23, "mean": {"r²SCAN": -0.75, "HSE06": -1.42, "DD-PBE0": -2.24, "HISS": -1.95, "HSE06, relaxed": -1.44}, "standard_deviation": {"r²SCAN": 0.3, "HSE06": 0.4, "DD-PBE0": 0.43, "HISS": 0.5, "HSE06, relaxed": 0.33}, "least": {"r²SCAN": -1.26, "HSE06": -2.08, "DD-PBE0": -2.94, "HISS": -2.77, "HSE06, relaxed": -2.0}, "most": {"r²SCAN": -0.08, "HSE06": -0.47, "DD-PBE0": -1.2, "HISS": -0.72, "HSE06, relaxed": -0.71}, "HSE06's_mean_by_the_metals": {"GaZn2": "-1.82 at 3 sites", "InGaZn": "-1.12 at 4 sites", "InZn3": "-1.40 at 3 sites", "Zn4": "-1.52 at 4 sites"}, "note": "It leaves out any site whose level is buried in the valence band in one of these methods, and so may be too shallow. At 2 of those 23 sites it rests on a form that is shallow in r²SCAN, with a filled level over the conduction edge or within 0.3 eV of it, and half or more of such forms ionised in a larger cell."}, "the barrier of the lowest hop found at charge +2 (the vacancy moves), in eV": {"sites": 22, "mean": {"r²SCAN": 0.55, "HSE06": 0.59, "DD-PBE0": 0.6, "HISS": 0.66, "HSE06, relaxed": 0.59}, "standard_deviation": {"r²SCAN": 0.27, "HSE06": 0.27, "DD-PBE0": 0.28, "HISS": 0.31, "HSE06, relaxed": 0.27}, "least": {"r²SCAN": 0.27, "HSE06": 0.3, "DD-PBE0": 0.3, "HISS": 0.26, "HSE06, relaxed": 0.3}, "most": {"r²SCAN": 1.49, "HSE06": 1.44, "DD-PBE0": 1.44, "HISS": 1.41, "HSE06, relaxed": 1.43}, "HSE06's_mean_by_the_metals": {"GaZn3": "0.69 at 4 sites", "InGaZn": "0.56 at 3 sites", "InGaZn2": "0.65 at 3 sites", "InZn3": "0.46 at 6 sites"}}, "log10 of the rate per second of the lowest hop found at charge +2 (the vacancy moves), at 100 °C": {"sites": 22, "mean": {"r²SCAN": 5.8, "HSE06": 5.3, "DD-PBE0": 5.1, "HISS": 4.3, "HSE06, relaxed": 5.3}, "standard_deviation": {"r²SCAN": 3.7, "HSE06": 3.7, "DD-PBE0": 3.7, "HISS": 4.1, "HSE06, relaxed": 3.6}}, "log10 of the rate per second of the lowest hop found at charge +2 (the vacancy moves), at 250 °C": {"sites": 22, "mean": {"r²SCAN": 7.8, "HSE06": 7.5, "DD-PBE0": 7.4, "HISS": 6.8, "HSE06, relaxed": 7.5}, "standard_deviation": {"r²SCAN": 2.6, "HSE06": 2.6, "DD-PBE0": 2.7, "HISS": 2.9, "HSE06, relaxed": 2.6}}, "log10 of the rate per second of the lowest hop found at charge +2 (the vacancy moves), at 400 °C": {"sites": 22, "mean": {"r²SCAN": 9.0, "HSE06": 8.7, "DD-PBE0": 8.6, "HISS": 8.2, "HSE06, relaxed": 8.7}, "standard_deviation": {"r²SCAN": 2.1, "HSE06": 2.1, "DD-PBE0": 2.1, "HISS": 2.3, "HSE06, relaxed": 2.1}}, "the barrier of the lowest hop found at charge 0 (the vacancy moves), in eV": {"sites": 19, "mean": {"DD-PBE0": 2.0}, "standard_deviation": {"DD-PBE0": 0.44}, "least": {"DD-PBE0": 1.28}, "most": {"DD-PBE0": 2.91}, "note": "In r²SCAN the defect would probably ionise first at 19 of them, and the hop is shallow at 16 of them, where a larger cell would probably lower its barrier."}, "log10 of the rate per second of the lowest hop found at charge 0 (the vacancy moves), at 100 °C": {"sites": 19, "mean": {"DD-PBE0": -12.7}, "standard_deviation": {"DD-PBE0": 5.8}}, "log10 of the rate per second of the lowest hop found at charge 0 (the vacancy moves), at 250 °C": {"sites": 19, "mean": {"DD-PBE0": -5.0}, "standard_deviation": {"DD-PBE0": 4.1}}, "log10 of the rate per second of the lowest hop found at charge 0 (the vacancy moves), at 400 °C": {"sites": 19, "mean": {"DD-PBE0": -0.8}, "standard_deviation": {"DD-PBE0": 3.2}}}